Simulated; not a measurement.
{"fragment": "RuH2(PF3)", "formula": "RuPH2F3", "covered_by": "Al*, 8 in the cell, or 7.4 a nm²", "face": "RuAl(100)", "about": "Part of a network of reactions for the thermal atomic layer deposition of RuAl on itself. The slab was cut from the crystal at rev-vdW-DF2's lattice (a = 2.993 Å), and is 8.8 Å thick, with its lowest 57% of atoms held and Al outermost. In rev-vdW-DF2 it had the lowest surface energy of 8 endings of 5 low-index faces that aren't polar, each in its smallest cell, at chemical potentials midway between those of the film's equilibria with its two neighbouring solids. In rev-vdW-DF2's tests of this slab with Cl, CO and an adatom, a finer k-mesh than the energies' moved an energy of adsorption by up to 0.02 eV (0.9%), a wider cell (where the site was the same) by 0.02 eV (0.9%), and more held layers by 0.02 eV (1.2%), where the percentages are of those energies' mean size.", "method": "Plane-wave PAW DFT in our DFT code. rev-vdW-DF2 made the structures and vibrations, from starts that learned potentials proposed, and r²SCAN+rVV10, optB88-vdW and RPBE are single points on those structures. optB88-vdW is close kin to rev-vdW-DF2, so their agreement shows little. RPBE has no dispersion, so it binds large fragments too weakly, to the slab and to each other. A star marks what is adsorbed. Energies are electronic, with no zero-point energy unless they say so. PET-MAD ran with D3 dispersion. The slab is Al48Ru36, with its lowest 48 atoms held, in a cell of 1.07 nm² by 27.5 Å, with a dipole correction. Its k-mesh is 2×2 shifted for structures and 3×3 for energies, which are extrapolated from a Gaussian smearing of 0.2 eV. Each energy had a search for lower electronic states. rev-vdW-DF2's also tested for a magnet, and the other methods have spin only where it found one. In a bond or a structure the slab's atoms are marked (s) and the layer's (l), and z is from the slab's highest atom under the layer alone. Atoms count as bonded within 1.22 times the sum of their covalent radii plus 0.1 Å, and hollows of different stacking aren't told apart. Wavenumbers are with the slab held still, so by the reduced mass the stretch of a bond to one of its atoms is too low, by up to about half where that atom is much the lighter. The layer is held still too, so the stretch of a heavy atom's bond to one of its light atoms can be several times too low. The layer serves as the surface. Its atoms stay near their places in the lowest arrangement found in which all touch the slab, and none of the slab's moves by over about 1.8 Å. Each energy is taken against that layer alone. Whatever the equation names is added to the whole layer. Whether such a layer would form, or last at a process's temperature, isn't tested here.", "the_layer_alone_in_rev-vdW-DF2": {"copies_by_their_bonds": {"Al to 4 Al": 4, "Al to 4 Al and 1 Ru": 4}, "contacts_of_bonding_length_between_copies": {"Al–Al": 12}}, "known_errors": ["Against 9 binding energies of H, O and small molecules on Ru, Rh and Ir, derived from measurements, the mean absolute error was 0.33 eV (29% of the mean size) in rev-vdW-DF2, 0.49 (43%) in r²SCAN+rVV10, 0.33 (29%) in optB88-vdW and 0.29 (25%) in RPBE. In rev-vdW-DF2, all of them were too strong. RPBE's error is mostly that of NH₃ and two alkanes, which it binds too weakly or not at all. In rev-vdW-DF2, 7 differences between them of over 0.2 eV (0.61 on average) were 25% off, and 100% had the right sign. So rev-vdW-DF2 missed our pass mark (0.2 eV and 25%, with differences under 50% off and 85% right in sign). Trends between faces are barely tested. No measured case had a halogen, a precursor or a large ligand, or was on Mo or a compound.", "In all 26 whole reactions that were checked against tabulated enthalpies (of metal halides, carbonyls and RuO₄), all four methods put the way from the gaseous precursor to the film too far uphill, by a mean 1.6 to 1.9 eV a molecule (47% to 57% of the mean size). Their spread doesn't show this error, and how it's shared among the steps is unknown.", "That check is of clean faces. Among spectators only two values were checked, water's binding among O on Ru and CO's barrier to burning among O on Rh (with 0.44 of a layer, against the measured 0.5), and the mean absolute error was 0.18 eV (20% of the mean size) in rev-vdW-DF2, 0.33 (37%) in r²SCAN+rVV10, 0.18 (21%) in optB88-vdW and 0.27 (30%) in RPBE. These are too few for a pass.", "A lower arrangement may exist. A fragment that is no step's reactant has seldom had such a start.", "Of 161 random states and tops on covered faces, a search twice as long from another seed found one lower by over 0.1 eV for 29 (18%), by 1.12 eV at most, and only a higher one for 25. It found one for 1 of the 2 that had none.", "In 14 random cases with no spin in the narrower cells, VASP's r²SCAN+rVV10 gave the saddles' heights over their two ends within 0.008 eV of this program's on average (1.0% of their mean size), and 0.04 eV at worst."], "search": "The learned potential PET-MAD relaxed 112 starts, and then 96 changes to the lowest. Another learned potential relaxed the lowest again, with more starts. DFT relaxed 5 of the proposed structures.", "reaction": "Ru(solid) + 3 HF(g) + PH3(g) → RuH2(PF3)* + 2 H2(g)", "its_energy_eV": {"covered": {"rev-vdW-DF2": -4.11, "r²SCAN+rVV10": -4.76, "optB88-vdW": -4.29, "RPBE": -3.44, "range": "1.32 eV, 32% of their mean size (0.65 eV without RPBE)", "signs": "agree"}, "clean": {"rev-vdW-DF2": -3.39, "r²SCAN+rVV10": -3.62, "optB88-vdW": -3.63, "RPBE": -2.83}}, "rise_from_the_clean_face_eV": {"rev-vdW-DF2": -0.72, "r²SCAN+rVV10": -1.14, "optB88-vdW": -0.66, "RPBE": -0.61, "range": "0.53 eV, 68% of their mean size (0.48 eV without RPBE)", "signs": "agree"}, "in_rev-vdW-DF2": {"bonded": "Ru to 5 Al; H to 1 Al (×2)", "bonded_on_the_clean_face": "Ru to 4 Al and 1 Ru; H to 1 Al (×2)", "bonds_to_the_slab_Å": {"Ru1–Al(l)": [2.44, 2.44, 2.52, 2.52], "Ru1–Al(s)": [2.79], "H6–Al(l)": [1.85], "H7–Al(l)": [1.85]}, "own_bonds_Å": {"Ru1–P3": 2.21, "F2–P3": 1.59, "P3–F4": 1.6, "P3–F5": 1.59, "Ru1–H6": 1.71, "Ru1–H7": 1.71}, "bader_charge_e": -3.09, "bader_charges_e": {"Ru1": -2.13, "F2": -0.8, "P3": 2.3, "F4": -0.81, "F5": -0.8, "H6": -0.42, "H7": -0.42}, "work_function_eV": {"the_layer_alone": 4.17, "with_it": 4.91}, "wavenumbers_cm-1": "16 28 40 120 150 157 197 225 282 320 350 371 491 518 772 803 813 851 898 1600 1602", "structure_Å": "Ru1 0.00 0.00 2.93; F2 -1.36 -0.50 5.90; P3 -0.90 0.60 4.86; F4 -2.25 1.47 4.92; F5 -0.08 1.50 5.88; H6 1.54 0.32 3.60; H7 0.30 -1.55 3.60; Al(s) -0.01 0.01 0.14; Al(l) -0.63 2.19 1.87; Al(l) -2.26 -0.26 1.87; Al(l) 2.01 0.94 1.92; Al(l) -0.09 -2.21 1.92"}, "run_times": ["a search for a fragment's layers with the learned potential PET-MAD (108 atoms): 731 s on 16 vCPUs (AMD EPYC).", "anneals by molecular dynamics, and relaxations with a learned potential, and not DFT (92 atoms): 118 s on one shared H100.", "relaxations with a learned potential, and not DFT, 2 runs (92 to 99 atoms): 1 to 36 s each on one shared H100.", "rev-vdW-DF2 relaxation of a slab in our DFT code, 10 runs (92 to 99 atoms): 37 to 319 s each on 16 vCPUs (AMD EPYC, Intel Xeon).", "rev-vdW-DF2 single point on a slab in our DFT code, with a search for lower electronic states, 4 runs (92 to 99 atoms): 19 to 248 s each on 16 vCPUs (AMD EPYC).", "a search for a fragment's poses with the learned potential PET-MAD (99 atoms): 667 s on 16 vCPUs (Intel Xeon).", "r²SCAN+rVV10 single point on a slab in our DFT code, with a search for lower electronic states, 2 runs (92 to 99 atoms): 149 to 193 s each on 16 vCPUs (AMD EPYC, Intel Xeon).", "optB88-vdW single point on a slab in our DFT code, with a search for lower electronic states, 2 runs (92 to 99 atoms): 40 to 99 s each on 16 vCPUs (AMD EPYC, Intel Xeon).", "RPBE single point on a slab in our DFT code, with a search for lower electronic states, 2 runs (92 to 99 atoms): 35 to 49 s each on 16 vCPUs (AMD EPYC, Intel Xeon).", "rev-vdW-DF2 force constants of an adsorbate by finite differences in our DFT code, 2 runs (99 atoms): 327 to 443 s each on 16 vCPUs (AMD EPYC, Intel Xeon)."]}